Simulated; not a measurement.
{"formula": "ZnWO4", "space_group": "P2/c", "property": "the gap in a hybrid whose share of exact exchange follows the crystal's screening", "method": {"name": "a dielectric-dependent hybrid, starting from the crystal as relaxed in r²SCAN", "program": "dft", "run_in": "DD-r²SCANH with spin–orbit coupling", "in_general": "DD-r²SCANH is r²SCAN with a share 1/ε∞ of exact exchange at every range. Elements beyond Ni bring spin–orbit coupling, except beside some lanthanides. Zero-point motion, narrowing wide gaps by up to 1 eV, is omitted. Allowing for both, over 39 solids (Riemelmoser et al., 2026, Nat. Commun. 17, 8323) its mean error was 0.1 eV for gaps under 4.5 eV and 0.4 above. HSE06 rivals it only below 2 eV. The DFT code gives the permittivity and the levels, and our own scripts find the band edges among them.", "caveats": ["This hybrid has no fitted number, but its authors chose r²SCAN as its base by agreement with measured band gaps, and this crystal may have been among those compared."]}, "notes": ["The DFT code calculated the crystal as relaxed in r²SCAN, with no atom moved, in the dielectric-dependent hybrid DD-r²SCANH, which here is r²SCAN with 20.4% exact exchange at every range."], "structure": {"cell": {"a": 4.675, "b": 5.725, "c": 4.912, "beta": 90.57}, "sites": [["Zn", "2e", 0, 0.1797, 0.25], ["W", "2f", 0.5, 0.683, 0.25], ["O", "4g", 0.2438, 0.124, 0.5969], ["O", "4g", 0.2832, 0.394, 0.0635]], "relaxed_in": "r²SCAN", "starting_structure": "a measured one from the Crystallography Open Database"}, "values": {"band_gap_by_DD-r²SCANH_in_eV": 5.04, "excess_of_the_least_direct_gap_over_the_band_gap_by_DD-r²SCANH_in_eV": 0.04, "electronic_permittivity_by_r²SCAN": 4.9}, "notes_on_the_results": {"notes": ["That share is the inverse of the electronic permittivity, which by perturbation theory in r²SCAN is 4.90, the mean of the principal values 4.63, 4.75 and 5.34.", "Band gap in DD-r²SCANH, with spin–orbit coupling: 5.04 eV, indirect, from a point near k = (0.01, 0.17, 0.28) to the zone-boundary point k = (0, 0.5, 0). The least direct gap is 5.07 eV, at the zone-boundary point k = (0, 0.5, 0). Without the coupling the band gap is 5.05 eV. Here k is in the reciprocal axes of the conventional cell."]}, "run_times": {"this_calculation": ["r²SCAN DFPT permittivity and Born charges with their ground state (12 atoms, 72 k-points, 288-point k-mesh for the field's response in a reduced basis): 2.5 min on 16 vCPUs (Intel Xeon).", "r²SCAN-based global hybrid single point with band energies (12 atoms, 48 k-points, bands at 8 k-points): 92 s on 16 vCPUs (Intel Xeon).", "r²SCAN+SOC single point with band energies (12 atoms, 48 k-points, with a search for the band edges over many further k-points): 2.9 min on 16 vCPUs (Intel Xeon).", "r²SCAN-based global hybrid+SOC single point with band energies (12 atoms, 48 k-points, bands at 2 k-points): 2.1 min on 16 vCPUs (Intel Xeon).", "Together these used 2.4 vCPU-hours."]}}